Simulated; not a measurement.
{"formula": "La21Fe8Sn7C12", "space_group": "Fm-3m", "property": "electric field gradients and quadrupole couplings", "method": {"name": "r²SCAN", "program": "dft", "known_error": "In our tests on 74 crystals, none a known magnet or with a U, 83 quadrupole couplings lay typically 10% from the measured ones, but small ones can be far off, and in four salts with nearly degenerate d orbitals Fe's Mössbauer splittings were mostly 1.6 to 3 times too large."}, "notes": ["The gradients are for atoms at rest. Vzz is the tensor's principal value of largest size. A coupling is the size of eQVzz/h, for the isotope's tabulated quadrupole moment Q (Stone, IAEA, INDC(NDS)-0833, 2021). A site's number counts its element's sites in the structure's order.", "Spin–orbit coupling is left out, which can move the gradients at and beside Sn. In our tests it moved some heavy elements' by next to nothing, and Bi's in Bi₂Se₃ by over half.", "The remaining notes are on the crystal's structure and ground state.", "r²SCAN can give a metal moments that are too large, or that the real one lacks, and can choose the wrong order."], "caution": "Some of these results are doubtful; see the notes after them.", "structure": {"cell": {"a": 16.553}, "sites": [["La", "4a", 0, 0, 0], ["La", "32f", 0.1354, 0.1354, 0.1354], ["La", "48i", 0.5, 0.1688, 0.1688], ["Fe", "32f", 0.3055, 0.3055, 0.3055], ["Sn", "4b", 0.5, 0.5, 0.5], ["Sn", "24e", 0.2092, 0, 0], ["C", "48g", 0.1097, 0.25, 0.25]], "relaxed_in": "r²SCAN", "starting_structure": "a measured one from the Crystallography Open Database"}, "values": {"sites": {"La1": {"Vzz_1e21_V_per_m2": -0.37, "asymmetry": 0.0, "Vzz_axis": "along ⟨100⟩ (towards a neighbouring Sn)", "isotope": "139La", "quadrupole_coupling_size_MHz": 1.85, "highest_NQR_line_MHz": 0.397}, "La2": {"Vzz_1e21_V_per_m2": -5.17, "asymmetry": 0.09, "Vzz_axis": "along ⟨111⟩", "isotope": "139La", "quadrupole_coupling_size_MHz": 25.8, "highest_NQR_line_MHz": 5.52}, "La3": {"Vzz_1e21_V_per_m2": 1.99, "asymmetry": 0.65, "isotope": "139La", "quadrupole_coupling_size_MHz": 9.89, "highest_NQR_line_MHz": 2.02}, "Fe": {"Vzz_1e21_V_per_m2": 4.26, "asymmetry": 0.03}, "Sn1": {"Vzz_1e21_V_per_m2": 1.3, "asymmetry": 0.0}, "Sn2": {"Vzz_1e21_V_per_m2": -0.48, "asymmetry": 0.95}, "C": {"Vzz_1e21_V_per_m2": 1.07, "asymmetry": 0.67}}}, "ground_state": {"method": "r²SCAN", "program": "dft", "energy_above_hull_meV_per_atom": 0, "magnetic_order": "antiferromagnetic"}, "notes_on_the_results": {"notes": ["The structure's symmetry would allow no gradient at La1, but the magnetic order, or a distortion too slight to be shown, breaks that symmetry.", "At Fe, Sn1, Sn2 and C, a coarser mesh of k-points may change the gradient by up to a quarter, or by 0.04 × 10²¹ V/m² where it is small.", "The gradients are those of the magnetic state, whose order, uneven filling of the orbitals or slight distortion can give a site a gradient or an asymmetry that the structure's symmetry forbids. Where it makes a site's atoms differ, the largest is given. Vzz runs from +1.81 to +1.99 at La3, from −0.48 to +0.32 at Sn2 and from −0.73 to +1.07 at C. An NQR line leaves out the hyperfine field of that order, which would split it.", "Where the asymmetry is near 1, Vzz's sign and axis say little.", "The remaining notes are on the crystal's structure and ground state.", "In its magnetic order, a distortion shifts atoms by up to 0.02 Å, which is averaged out in the structure that is given."]}, "run_times": {"this_property": ["r²SCAN single point with electric field gradients (96 atoms, 64 k-points, spin-polarised): 13 min on 32 vCPUs (AMD EPYC).", "r²SCAN single point with electric field gradients (96 atoms, 36 k-points, spin-polarised): 18 min on 16 vCPUs (AMD EPYC).", "Together these used 12 vCPU-hours."]}}